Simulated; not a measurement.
{"formula": "Ba2Mg4In3Ga", "space_group": "P-4m2", "property": "Bader charges", "method": {"name": "r²SCAN, with Bader's analysis of the density", "program": "our DFT code", "known_error": "In our tests on over 100 crystals, our DFT code's and VASP's mean charges of an element differed by 0.01 e in the median, and by about 0.3 e at most, in perchlorates, where our DFT code's match a calculation with all the electrons."}, "notes": ["Sites are numbered by element in the order of the structure's list, and are given only where an element's atoms differ by 0.05 e or more.", "A Bader charge is not an oxidation state: in a salt it's usually smaller, and in an alloy it also counts how the atoms share the space.", "Our own script averages the atoms' charges, and gives any maximum of the density on a bond between two like atoms of a non-metal or metalloid to those atoms.", "Electrons between the atoms, as in an electride, count as an atom's unless the density has a maximum there."], "structure": {"cell": {"a": 4.872, "c": 12.26}, "sites": [["Ba", "2g", 0, 0.5, 0.2561], ["Mg", "1a", 0, 0, 0], ["Mg", "1b", 0.5, 0.5, 0], ["Mg", "2g", 0, 0.5, 0.6258], ["In", "1c", 0.5, 0.5, 0.5], ["In", "2g", 0, 0.5, 0.8632], ["Ga", "1d", 0, 0, 0.5]], "relaxed_in": "r²SCAN", "starting_structure": "a calculated one from the Alexandria database"}, "values": {"mean_charges_e": {"Ba": 1.2, "Mg": 1.27, "In": -2.03, "Ga": -1.38}, "charges_of_unlike_sites_e": {"In1": -1.43, "In2": -2.33}, "mean_basin_volumes_Å3": {"Ba": 30.7, "Mg": 10.5, "In": 49.9, "Ga": 37.7}}, "ground_state": {"method": "r²SCAN", "program": "our DFT code", "energy_above_hull_meV_per_atom": 67, "magnetic_order": "none"}, "run_times": {"this_property": ["Our DFT code, r²SCAN single point with Bader charges (10 atoms, 294 k-points): 38 s on 4 vCPUs (Intel Xeon)."]}}